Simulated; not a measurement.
{"formula": "SiO2", "space_group": "C2/c", "property": "point defect", "of": {"defect": "interstitial Cu"}, "method": {"name": "r²SCAN supercell at one k-point, searched from several starting structures in PBEsol, corrected for its size, and set against HSE06's band edges", "program": "VASP 6.6.1, with our DFT code for the band edges and the permittivity, and pydefect 0.10.1 for the correction", "known_error": "Twenty-nine levels of Ti to Cu, nearly all in tetrahedral semiconductors, were 0.2 eV from measured ones on average, but both in gaps of over 3.5 eV were 0.8 too high; formation energies were 0.5 eV off for Schottky and Frenkel pairs, nearly all in halides, and a like calculation of neutral oxygen vacancies was 0.8 eV off."}, "notes": ["Charges from +3 to −1 were calculated, in a supercell of 72 atoms whose images lie 9.7 Å apart. There, at one mean-value k-point, away from Γ, VASP relaxed 20 defect structures with PBEsol, and then, with r²SCAN, the best at each charge that the defect held. A relaxation stops, often at its first step in the second functional, once it is predicted to gain under 4 meV more in the first or 8 meV in the second, and that gain is counted. One that runs out of steps may have up to 50 meV left. The size correction (after Kumagai and Oba) uses a static permittivity of 4.2 to 4.6 by axis.", "The remaining notes are on the crystal's structure and ground state.", "The gap in r²SCAN is typically 20 to 30% too narrow, by our tests."], "caution": "Some of these results are doubtful; see the notes after them.", "values": {"host_band_gap_eV": 7.77, "stable_charges": [2, 1, -1], "transition_levels": [{"charges": "+2/+1", "above_valence_band_eV": 1.47, "below_conduction_band_eV": 6.31}, {"charges": "+1/-1", "above_valence_band_eV": 5.97, "below_conduction_band_eV": 1.8}], "formation_energy_with_fermi_level_at_valence_band_top_eV": {"+2": -3.03, "+1": -1.56, "0": 4.69, "-1": 10.38}, "formation_energy_with_fermi_level_in_mid_gap_eV": 2.32, "growth_for_these_energies": {"favours_the_defect": "most", "chemical_potentials_from_elements_at_0_K_eV": {"Cu": 0.0}, "in_equilibrium_with": ["elemental Cu"]}, "unpaired_electrons": {"+2": 1, "+1": 0, "-1": 0}, "capture_of_a_carrier": {"charge_before": -1, "captures": "hole", "zero_phonon_line_eV": 5.69, "relaxation_energy_eV": 1.41, "mean_phonon_energy_meV": null, "huang_rhys_factor": null, "classical_barrier_to_nonradiative_capture_eV": null, "emission_peak_if_radiative_eV": 4.28, "emission_width_at_300_K_eV": 0.79}}, "structure": {"cell": {"a": 13.786, "b": 4.867, "c": 8.708, "beta": 128.84}, "sites": [["Si", "4e", 0, 0.0317, 0.25], ["Si", "8f", 0.1666, 0.2518, 0.1533], ["O", "8f", 0.0638, 0.2249, 0.1853], ["O", "8f", 0.1059, 0.1607, 0.9315], ["O", "8f", 0.2121, 0.4331, 0.6867]], "relaxed_in": "r²SCAN", "starting_structure": "a measured one from the Crystallography Open Database"}, "ground_state": {"method": "r²SCAN", "program": "our DFT code", "energy_above_hull_meV_per_atom": 0, "magnetic_order": "none"}, "notes_on_the_results": {"notes": ["Aligned by the mean electrostatic potential, HSE06's valence-band top lies 0.88 eV below r²SCAN's, and its conduction-band bottom 0.30 eV above r²SCAN's, whose gap is 6.60 eV with the supercell's settings. Unless it is said below, a deep level stays put while those edges move, so its depth changes by that edge's shift.", "The level (+1/−1) takes more than one electron at once (negative U), and there the charge 0 lies 0.28 eV higher.", "At a charge of +1, it has 2 O at 1.89 Å. At a charge of +2, with one unpaired electron and 71% of the atoms' spin on one Cu, it has 3 O at 1.89 to 2.23 Å. At a charge of −1, it has 1 O at 2.00 Å and 1 Si at 2.19 Å, and 2 O atoms have moved 0.8 Å away from it.", "At a charge of −1 the defect can capture a hole from the valence-band top, which frees 5.69 eV. The atoms then move, and give 1.41 eV to phonons, so the emission peaks at 4.28 eV. Of that relaxation, 0.37 eV is the correction for the cell's size, mostly for the ions' polarisation beyond it. The motion and its forces are only those within the cell. By the forces that set off that motion, the phonons' mean energy is 70 meV, and so the Huang–Rhys factor is 20. That makes the band 0.74 eV wide at half its height in the cold, and 0.79 eV at 300 K. The two states' parabolas cross 3.2 eV up, which is the classical barrier to capture without light. Any error in HSE06's gap passes into these energies. This capture is at the level (0/−1), 5.69 eV above the valence-band top and 2.08 eV below the conduction-band bottom. That isn't among the levels above, since the state at a charge of 0 misses being stable by 0.28 eV where it comes nearest. In that state, with one unpaired electron and 60% of the atoms' spin on one Cu and one O, it has 4 O at 2.09 to 2.51 Å and 1 Si at 2.37 Å. The atoms' path between the two charges isn't known, so the phonons' energy, the Huang–Rhys factor and the barrier can't be trusted. This isn't the light of a transition within Cu's own d or f shells, which wasn't calculated. The hole is taken from its band's edge, though by this method it first traps itself in this crystal, by 0.71 eV, which would lower the zero-phonon line by as much. In our tests in GaN, this method's emission peaks were 0.15 to 0.9 eV too low.", "Where Cu has a partly filled d or f shell, its levels are less sure, since r²SCAN misplaces such a shell. At a charge of −1, besides the usual starting structures, one of the structures began with this Cu in the void that it takes at a charge of +1, and one in another void that was used for the positive charges. In r²SCAN the best structure at −1 came from such a starting structure. Each new best structure was then relaxed at the charges beside its own too, and gave nothing clearly lower there. At −1, r²SCAN relaxed more than one structure, and the first was kept unless another lay over 0.05 eV lower, both with and without the size correction.", "With the Fermi level at the valence-band top, the formation energy is −1.67 eV at a charge of +3. By these runs that charge is never stable, and in a larger cell the defect may not keep it.", "With the Fermi level less than 1.56 eV above the valence-band top its energy is below zero, so it would form until it had pushed the Fermi level back.", "The size correction reaches 2.0 eV, so the energy at a charge of +2 is less sure. Each charge's spin was chosen at a k-point that splits degenerate levels, and in PBEsol unless another came close there, so a higher one may be the true one. Only its likeliest places were calculated, so a lower one may have been missed. Only the nearest neighbours are listed, so longer bonds may be left out. HSE06 often makes so wide a gap too narrow, by a few tenths of an eV or, in the widest, by over 2 eV, so levels may lie further from one edge or both than is given, and one just inside the true gap may be missed. The edges' error also passes into the formation energies of charged states, and of those with a shallow or localised carrier.", "Another form of this crystal is 2 meV per atom lower, so this one may be unstable to a distortion that this supercell can't hold."]}, "run_times": {"this_property": ["Our DFT code, r²SCAN single point (18 atoms, 45 k-points): 8 s on 4 vCPUs (AMD EPYC).", "Our DFT code, HSE06 single point with band energies (18 atoms, 30 k-points, bands at 1 k-point): 49 s on 16 vCPUs (AMD EPYC).", "Our DFT code, r²SCAN single point with band energies (18 atoms, 108 k-points, bands at 4 k-points): 11 s on 4 vCPUs (AMD EPYC).", "Our DFT code, r²SCAN DFPT Γ-point phonons, permittivity and Born charges with their ground state (18 atoms, 45 k-points, further k-points of its own for the field's response): 22 s on 16 vCPUs (AMD EPYC).", "pydefect, finite-size charge corrections, 23 runs: 2 to 5 s each on 4 vCPUs, summing to 57 s.", "Its runs, timed or not, include those on the perfect crystal, and any on an element, but not those behind its hull of competing phases."]}}